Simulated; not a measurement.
{"title": "Later ligand exchange, on amorphous SiO₂ with 4.1 OH per nm²: first WCl₅ binds at O–H and loses Cl as HCl; then the grafted group loses Cl as HCl to another O–H; and in this step the grafted group loses Cl as HCl to another O–H", "sort": "later ligand exchange", "process": "Steps of this sort occur in a precursor's half-cycle of atomic layer deposition. These molecules and this surface are one of many combinations that were calculated for comparison, and need not be a working process.", "equation": "O–H* + (O)₂WCl₃* → (O)₃WCl₂* + HCl", "notation": "A star marks what is bound to the surface. The atoms before a grafted atom count the surface's hydrogens that its ligands have taken, and it may be bonded to more.", "surface": "amorphous SiO₂ with 4.1 OH per nm², carrying the product of O–H* + WCl₅ → O–WCl₄* + HCl, and then of O–H* + O–WCl₄* → (O)₂WCl₃* + HCl. Its W atom is bonded to two O of the face's own", "molecules": ["WCl₅, tungsten pentachloride", "HCl, hydrogen chloride"], "series": [{"series": "on several surfaces: first WCl₅ binds at X–H and loses Cl as HCl; then the grafted group loses Cl as HCl to another X–H; and in this step the grafted group loses Cl as HCl to another X–H", "what_changes": "the surface", "here": "amorphous SiO₂ with 4.1 OH per nm²"}, {"series": "on amorphous SiO₂ with 4.1 OH per nm²: first MCl₅ binds at O–H and loses Cl as HCl; then the grafted group loses Cl as HCl to another O–H; and in this step the grafted group loses Cl as HCl to another O–H", "what_changes": "the central atom M", "here": "W"}, {"series": "on amorphous SiO₂ with 4.1 OH per nm²: WCl₅ loses one Cl after another, the first as it arrives from the gas", "what_changes": "the number of ligands already lost", "here": 2}], "method": {"slab": "The slab was cut from a glass that the learned potential PET-MAD-S 1.6 quenched from the melt, and that r²SCAN+rVV10 relaxed to zero stress. Its lower part is held, and the cut bonds there are capped with H or OH. That potential chose which silanols to condense, and annealed the top, and r²SCAN+rVV10 then chose among several forms. This is one patch of 1.5 nm² of one glass, whose sites differ from each other and from other patches'. It has strained small rings, and hollows about 5 Å deep. The first exchange was kept to silanols with another Si's within 3.2 Å, so that a second is in reach. For this record DFT relaxed all but the 34 held atoms of the slab's 103 (WSi₂₉H₁₀O₆₀Cl₃), in a periodic cell of 12.05 by 12.04 Å at 91° (1.45 nm²) that is 25 Å high.", "dft": "Plane-wave PAW DFT in our DFT code, with a cutoff of 540 eV (around which the plane waves fade out), the Γ point alone, Gaussian smearing of 0.01 eV and a dipole correction. Each gas is one molecule in a box, at the same cutoff. Structures were converged on r²SCAN+rVV10's own forces, to 0.03 eV/Å unless a doubt says otherwise, by our optimiser, in which a learned potential only chooses the next point. Each energy is then a single point with a search for lower electronic states, magnetic ones included. The values in HSE06-D3(BJ), rev-vdW-DF2 and RPBE are such single points on r²SCAN+rVV10's structures, and not those methods' own minima or saddles. RPBE has no dispersion term, so can put a state that dispersion binds, as it does a large adsorbed molecule, far too high.", "search": "Paths were searched with the potential PET-MAD (PET-MAD-S 1.6, learned from r²SCAN without spin), with D3(BJ) added. From 9 choices of reacting atoms it relaxed 244 poses with the bonds half made, tried to climb from 29 of them to saddles, and drove the bonds from 20 other starts, and found 46 paths, repeats included. A second learned potential made 146 further searches for saddles. 6 of the lowest paths were then tried in DFT. The record gives one that runs downhill from the gas if there is one, and otherwise the lowest, preferring those without side reactions. Each saddle has a negative curvature in DFT, and was followed down on both sides. A lower path, or another reaction altogether, may exist.", "clusters": "A value “on a cluster” is the slab's in HSE06-D3(BJ), plus the named method's less HSE06-D3(BJ)'s on H4Cl3O5SiW, which is cut from each structure around the reacting atoms, with H on its 3 cut bonds. A gas is its own cluster. Those runs are our DFT code's, all-electron and scalar-relativistic, with the functionals in x2c-TZVPPall with added diffuse functions, and with no counterpoise correction. Whatever the cluster leaves out, such as most of a molecule's binding by dispersion, stays the hybrid's. As a test of the cut, the change from r²SCAN+rVV10 to HSE06-D3(BJ) in the barrier differs by 0.03 eV between cluster and slab, or 3% of that value.", "zero_point_terms": "They are harmonic, from the vibrations of 9 atoms at and around the reacting bonds, with all the others held. Each is for r²SCAN+rVV10's own states, and needn't suit a method whose value is between others."}, "known_errors": ["This sort of step missed our check against measurements. Against 4 measured apparent activation energies, of silanes with silica's OH and of water with Al–CH₃, with zero-point terms added, r²SCAN+rVV10 was off by 0.27 eV on average (31% of their mean size), and too low in 2. On the same structures the error was 0.26 eV (30%) in HSE06-D3(BJ), 0.28 eV (33%) in rev-vdW-DF2, 0.48 eV (56%) in RPBE. Of 5 differences over 0.3 eV between those cases, r²SCAN+rVV10 had the right sign in 3, and was off by 0.45 eV (55%) on average. One reference was measured in supercritical CO₂, and one is our slope through two measured rates. No barrier of a metal precursor, or on a nitride, was checked. As a rough test of energies, one molecule's ligand exchanges in r²SCAN+rVV10 released this share of a whole cycle's measured heat, which includes the film's condensation: 72% for Al₂O₃.", "In 97 random steps of this kind, searched with one potential, a second search with twice the tries found a path more than 0.1 eV lower, or one with no barrier, in 16, where barriers averaged 0.9 eV. Three slower ones hadn't ended, and neither search can find a mechanism that wasn't among its routes.", "On our structures, mostly of non-metals, VASP's single points repeated 133 of r²SCAN+rVV10's barriers to 0.008 eV on average (1% of their mean size), and 159 reaction energies to 0.012 eV (1%). A finer k-mesh moved such values by under 0.01 eV on average (under 1%), and by 0.17 eV at most.", "Energies are electronic ones, extrapolated to no smearing, with no zero-point, thermal or entropy terms and no spin–orbit coupling. They hold for this slab and coverage, and the slab's size wasn't varied for this case."], "doubts": ["Some of these results are doubtful; see the notes after them."], "reacting_bonds": {"site_and_mechanism": "at an OH bonded to one Si, with that group's own hydrogen", "bonds_to_form": ["H95–Cl102", "W100–O94"], "bonds_to_break": ["O94–H95"], "bonds_free_to_break_or_stay": ["W100–Cl102"]}, "outcome": "Two saddles were found on the path.", "values": [{"quantity": "barrier", "definition": "The energy of saddle 2 less that of the surface before the step. It's the path's largest rise from a minimum to a later saddle. The path itself starts 0.14 eV above the latter, and no barrier between those two was calculated.", "eV": {"r²SCAN+rVV10": 1.21, "HSE06-D3(BJ)": 1.32, "rev-vdW-DF2": 1.17, "RPBE": 1.38, "ωB97M-V on a cluster": 1.34}, "agreement": "The slab's 3 methods with dispersion span 0.15 eV, or 12% of r²SCAN+rVV10's value.", "zero_point_term_to_add_eV": {"r²SCAN+rVV10": -0.14}}, {"quantity": "reverse barrier", "definition": "The energy of saddle 2 less that of the path's end. It's the largest such rise on the way back from the path's end.", "eV": {"r²SCAN+rVV10": 0.4, "HSE06-D3(BJ)": 0.49, "rev-vdW-DF2": 0.4, "RPBE": 0.47, "ωB97M-V on a cluster": 0.57}, "agreement": "The slab's 3 methods with dispersion span 0.09 eV, or 22% of r²SCAN+rVV10's value.", "zero_point_term_to_add_eV": {"r²SCAN+rVV10": -0.05}}, {"quantity": "reaction energy", "definition": "The energy of the products apart less that of the surface before the step. It's negative where the step releases energy. The surface after was relaxed from this path's end, and may not be in its lowest form.", "eV": {"r²SCAN+rVV10": 1.21, "HSE06-D3(BJ)": 1.22, "rev-vdW-DF2": 1.12, "RPBE": 0.77, "ωB97M-V on a cluster": 1.17}, "agreement": "The slab's 3 methods with dispersion agree on the sign, and span 0.10 eV, or 8% of r²SCAN+rVV10's value. RPBE, without dispersion, has the same sign as r²SCAN+rVV10.", "zero_point_term_to_add_eV": {"r²SCAN+rVV10": -0.14}}, {"quantity": "reaction energy to the lowest product found", "definition": "The same equation's energy, to the lowest product of a separate search over sites and conformers, which a learned potential proposed and DFT relaxed. No path to that product was calculated. This case's series take this value. Its route or site, before it relaxed: at an OH bonded to one Si, with that group's own hydrogen. In it O98 is bonded to Si79 and W100; W100 is bonded to O97, O98, O96, Cl101 and Cl103.", "eV": {"r²SCAN+rVV10": 1.03, "HSE06-D3(BJ)": 1.02, "rev-vdW-DF2": 0.89, "RPBE": 0.76}, "agreement": "The slab's 3 methods with dispersion agree on the sign, and span 0.14 eV, or 14% of r²SCAN+rVV10's value. RPBE, without dispersion, has the same sign as r²SCAN+rVV10."}, {"quantity": "reaction energy before anything leaves", "definition": "The energy of the path's end less that of the surface before the step.", "eV": {"r²SCAN+rVV10": 0.82, "HSE06-D3(BJ)": 0.83, "rev-vdW-DF2": 0.77, "RPBE": 0.91, "ωB97M-V on a cluster": 0.76}, "agreement": "The slab's 3 methods with dispersion agree on the sign, and span 0.06 eV, or 7% of r²SCAN+rVV10's value. RPBE, without dispersion, has the same sign as r²SCAN+rVV10.", "zero_point_term_to_add_eV": {"r²SCAN+rVV10": -0.09}}, {"quantity": "desorption energy of what leaves", "definition": "The energy of the products apart less that of the path's end. It includes the surface's relaxation afterwards, and no barrier to it was searched for.", "eV": {"r²SCAN+rVV10": 0.4, "HSE06-D3(BJ)": 0.38, "rev-vdW-DF2": 0.35, "RPBE": -0.14, "ωB97M-V on a cluster": 0.41}, "agreement": "The slab's 3 methods with dispersion agree on the sign, and span 0.05 eV, or 13% of r²SCAN+rVV10's value. RPBE, without dispersion, has the opposite sign to r²SCAN+rVV10.", "zero_point_term_to_add_eV": {"r²SCAN+rVV10": -0.05}}], "rate_constants": {"about": "log₁₀ of rates in s⁻¹ over one saddle at one site, by harmonic transition-state theory. Each takes its method's energies, and r²SCAN+rVV10's quantum vibrations of the atoms that the zero-point terms cover, with those under 50 cm⁻¹ raised to that. The spread is that of the methods with dispersion. It isn't the whole error, since tunnelling, other paths, anharmonic motion and the other atoms' entropy are left out. None is given where a barrier is too low for the theory, or from a molecule that the method binds by under 3kT. They haven't been checked against measurements, and aren't rates of growth or etching.", "tables": [{"of": "From the surface before the step over saddle 2.", "rates": [{"celsius": 100, "log10_per_second": {"r²SCAN+rVV10": -2.2, "HSE06-D3(BJ)": -3.7, "rev-vdW-DF2": -1.7, "RPBE": -4.6, "ωB97M-V on a cluster": -3.9}, "spread_in_decades": 2.2}, {"celsius": 200, "log10_per_second": {"r²SCAN+rVV10": 0.8, "HSE06-D3(BJ)": -0.3, "rev-vdW-DF2": 1.2, "RPBE": -1.0, "ωB97M-V on a cluster": -0.5}, "spread_in_decades": 1.7}, {"celsius": 300, "log10_per_second": {"r²SCAN+rVV10": 2.8, "HSE06-D3(BJ)": 1.9, "rev-vdW-DF2": 3.2, "RPBE": 1.3, "ωB97M-V on a cluster": 1.7}, "spread_in_decades": 1.5}, {"celsius": 400, "log10_per_second": {"r²SCAN+rVV10": 4.2, "HSE06-D3(BJ)": 3.4, "rev-vdW-DF2": 4.5, "RPBE": 2.9, "ωB97M-V on a cluster": 3.3}, "spread_in_decades": 1.2}]}, {"of": "Backwards from the path's end over saddle 2. The molecule can desorb instead, so this doesn't rank gases by how readily they react.", "rates": [{"celsius": 100, "log10_per_second": {"r²SCAN+rVV10": 7.0, "HSE06-D3(BJ)": 5.8, "rev-vdW-DF2": 6.9, "RPBE": null, "ωB97M-V on a cluster": 4.6}, "spread_in_decades": 2.4}, {"celsius": 200, "log10_per_second": {"r²SCAN+rVV10": 7.9, "HSE06-D3(BJ)": 7.0, "rev-vdW-DF2": 7.9, "RPBE": null, "ωB97M-V on a cluster": 6.0}, "spread_in_decades": 1.9}, {"celsius": 300, "log10_per_second": {"r²SCAN+rVV10": 8.5, "HSE06-D3(BJ)": 7.7, "rev-vdW-DF2": 8.5, "RPBE": null, "ωB97M-V on a cluster": 7.0}, "spread_in_decades": 1.5}, {"celsius": 400, "log10_per_second": {"r²SCAN+rVV10": 9.0, "HSE06-D3(BJ)": 8.3, "rev-vdW-DF2": 8.9, "RPBE": null, "ωB97M-V on a cluster": 7.6}, "spread_in_decades": 1.4}]}]}, "notes": ["HSE06-D3(BJ)'s values, and those on a cluster that build on them, are less sure, since the program warned of the path's end (dispersion reference change)."], "states": {"about": "All of these are r²SCAN+rVV10's, unless a key names another method. An atom's number is its place in the cell, and a bonded neighbour is any atom within about 1.3 times the sum of the covalent radii, which at a saddle can be a mere contact. Energies count from the surface before the step, with any arriving gas far away. An imaginary wavenumber is from DFT's curvature along a direction that the optimiser's model gave, so its size is a lower limit. Stiff vibrations are the harmonic ones above 1300 cm⁻¹, of the atoms around the reacting bonds alone. Atoms' moments are Hirshfeld's. A slab's gap and edges are those of the whole thin slab at its k-points, surface states and underside included, so they aren't the material's own. Where a molecule has no bound empty level, its LUMO is a state of its box. The dipole is the whole cell's, and is positive where its positive end is on top.", "in_order": [{"state": "the surface before the step", "is": "a minimum", "energy_eV": 0.0, "lengths_Å": {"H95–Cl102": 5.36, "W100–O94": 3.87, "O94–H95": 0.97, "W100–Cl102": 2.23}, "stiff_vibrations_per_cm": [3564], "bonded_neighbours_Å": {"O94": "H95 0.97, Si72 1.59", "H95": "O94 0.97", "W100": "O96 1.81, O97 1.92, Cl102 2.23, Cl103 2.27, Cl101 2.35", "Cl102": "W100 2.23"}, "bader_charges_e": {"O94": -1.49, "H95": 0.66, "W100": 2.54, "Cl102": -0.44}, "moments_muB": {"cell": 1.0, "W100": 0.74}, "gap_eV": {"r²SCAN+rVV10": 0.97, "HSE06-D3(BJ)": 2.09}, "band_edges_from_the_vacuum_eV": {"r²SCAN+rVV10": {"highest_filled": -5.74, "lowest_empty": -4.77}, "HSE06-D3(BJ)": {"highest_filled": -6.54, "lowest_empty": -4.44}}, "dipole_e_Å": -0.6}, {"state": "the path's start", "is": "a minimum", "energy_eV": 0.14, "lengths_Å": {"H95–Cl102": 4.24, "W100–O94": 3.8, "O94–H95": 0.98, "W100–Cl102": 2.3}}, {"state": "saddle 1", "is": "a saddle", "energy_eV": 0.54, "lengths_Å": {"H95–Cl102": 3.7, "W100–O94": 2.62, "O94–H95": 0.96, "W100–Cl102": 2.31}, "angles_deg": {"O94–H95–Cl102": 46, "W100–Cl102–H95": 66, "H95–O94–W100": 149, "Cl102–W100–O94": 78}, "imaginary_wavenumber_per_cm": 94, "stiff_vibrations_per_cm": [3780], "bonded_neighbours_Å": {"O94": "H95 0.96, Si72 1.63", "H95": "O94 0.96", "W100": "O97 1.83, O96 1.90, Cl101 2.28, Cl102 2.31, Cl103 2.37", "Cl102": "W100 2.31"}, "bader_charges_e": {"O94": -1.46, "H95": 0.65, "W100": 2.55, "Cl102": -0.51}, "moments_muB": {"cell": 1.0, "W100": 0.75}, "gap_eV": {"r²SCAN+rVV10": 0.9, "HSE06-D3(BJ)": 1.98}, "dipole_e_Å": -0.8}, {"state": "intermediate 1", "is": "a minimum", "energy_eV": 0.49, "lengths_Å": {"H95–Cl102": 2.93, "W100–O94": 2.28, "O94–H95": 0.96, "W100–Cl102": 2.34}}, {"state": "saddle 2", "is": "a saddle", "energy_eV": 1.21, "lengths_Å": {"H95–Cl102": 1.47, "W100–O94": 2.03, "O94–H95": 1.32, "W100–Cl102": 2.74}, "angles_deg": {"O94–H95–Cl102": 145, "W100–Cl102–H95": 60, "H95–O94–W100": 87, "Cl102–W100–O94": 66}, "imaginary_wavenumber_per_cm": 694, "stiff_vibrations_per_cm": [1362], "bonded_neighbours_Å": {"O94": "Si72 1.68, W100 2.03", "H95": "Cl102 1.47", "W100": "O97 1.81, O96 2.02, O94 2.03, Cl103 2.26, Cl101 2.28, Cl102 2.74, Si72 2.74", "Cl102": "H95 1.47, W100 2.74"}, "bader_charges_e": {"O94": -1.37, "H95": 0.51, "W100": 2.55, "Cl102": -0.51}, "moments_muB": {"cell": 1.0, "W100": 0.74}, "gap_eV": {"r²SCAN+rVV10": 0.98, "HSE06-D3(BJ)": 2.14}, "dipole_e_Å": -0.77}, {"state": "the path's end", "is": "a minimum", "energy_eV": 0.82, "lengths_Å": {"H95–Cl102": 1.29, "W100–O94": 1.87, "O94–H95": 3.23, "W100–Cl102": 3.16}, "stiff_vibrations_per_cm": [2902], "bonded_neighbours_Å": {"O94": "Si72 1.67, W100 1.87", "H95": "Cl102 1.29", "W100": "O97 1.84, O94 1.87, O96 2.09, Cl103 2.24, Cl101 2.29, Si72 2.68", "Cl102": "H95 1.29"}, "bader_charges_e": {"O94": -1.31, "H95": 0.32, "W100": 2.56, "Cl102": -0.28}, "moments_muB": {"cell": 1.0, "W100": 0.74}, "gap_eV": {"r²SCAN+rVV10": 1.15, "HSE06-D3(BJ)": 2.3}, "dipole_e_Å": -0.72}, {"state": "the surface after the step", "is": "a minimum", "lengths_Å": {"W100–O94": 1.88}, "bonded_neighbours_Å": {"O94": "Si72 1.67, W100 1.88", "W100": "O97 1.82, O94 1.88, O96 2.06, Cl103 2.25, Cl101 2.28, Si72 2.68"}, "bader_charges_e": {"O94": -1.31, "W100": 2.56}, "moments_muB": {"cell": 1.0, "W100": 0.73, "Cl101": 0.11}, "gap_eV": {"r²SCAN+rVV10": 0.95, "HSE06-D3(BJ)": 2.1}, "band_edges_from_the_vacuum_eV": {"r²SCAN+rVV10": {"highest_filled": -5.76, "lowest_empty": -4.81}, "HSE06-D3(BJ)": {"highest_filled": -6.57, "lowest_empty": -4.46}}, "dipole_e_Å": -0.73}, {"state": "the leaving gas", "is": "a molecule of HCl", "lengths_Å": {"H95–Cl102": 1.28}, "stiff_vibrations_per_cm": [2973], "bonded_neighbours_Å": {"H95": "Cl102 1.28", "Cl102": "H95 1.28"}, "bader_charges_e": {"H95": 0.29, "Cl102": -0.29}, "homo_lumo_gap_eV": {"r²SCAN+rVV10": 7.77, "HSE06-D3(BJ)": 8.29}}]}, "structures": {"about": "Positions in Å of the reacting groups and the atoms that hold them, with the vacuum along +z. The slab is periodic in its plane, so two bonded atoms may be printed a cell apart. The minima and saddles are r²SCAN+rVV10's.", "the path's start": "Si72 8.24 6.69 14.73; O94 7.17 7.70 15.32; H95 7.13 8.65 15.13; O96 8.28 5.44 15.79; O97 7.16 2.53 16.23; W100 7.42 4.23 16.84; Cl101 6.83 4.79 18.94; Cl102 5.37 4.90 16.03; Cl103 9.56 3.52 17.66", "saddle 1": "Si72 8.35 6.24 14.63; O94 7.26 6.88 15.66; H95 6.97 7.80 15.69; O96 8.41 4.75 15.25; O97 7.22 2.63 16.26; W100 7.06 4.43 16.56; Cl101 5.76 5.17 18.28; Cl102 5.21 4.59 15.18; Cl103 8.87 4.70 18.06", "saddle 2": "Si72 8.48 6.00 14.59; O94 7.26 6.33 15.70; H95 6.09 5.99 15.20; O96 8.79 4.52 15.17; O97 7.08 2.73 16.18; W100 7.32 4.49 16.56; Cl101 5.82 5.08 18.17; Cl102 5.18 4.88 14.89; Cl103 9.00 4.43 18.07", "the path's end": "Si72 8.47 5.94 14.58; O94 7.27 6.25 15.69; H95 4.22 5.37 15.10; O96 8.81 4.47 15.15; O97 7.08 2.80 16.14; W100 7.25 4.58 16.54; Cl101 5.42 4.94 17.86; Cl102 4.94 4.58 14.39; Cl103 8.74 4.69 18.21"}, "notes_on_the_results": {"doubts": ["The step draws O97 and O94, which are to hold W100, from 4.8 to 3.3 Å apart. Its energies include any strain of that, and may be far lower at a closer pair."]}, "run_times": ["search for the lowest product with the learned potential PET-MAD and D3(BJ), 3 runs (103 to 107 atoms): 367 to 494 s each on 16 vCPUs (AMD EPYC, Intel Xeon).", "first guesses at the step's saddles with the learned potential PET-MAD and D3(BJ), 3 runs (103 to 107 atoms): 357 to 755 s each on 16 vCPUs (AMD EPYC, Intel Xeon).", "relaxations with a learned potential, and not DFT, 3 runs (101 to 105 atoms): 17 to 44 s each on one shared H100.", "checks of the proposed structures with the learned potential PET-MAD and D3(BJ), 4 runs (103 to 107 atoms): 47 to 198 s each on 8 vCPUs (AMD EPYC, Intel Xeon).", "r²SCAN+rVV10 relaxation in our DFT code, with the learned potential PET-MAD choosing the steps, 17 runs (101 to 105 atoms): 56 to 599 s each on 16 vCPUs (AMD EPYC, AMD EPYC 9755, Intel Xeon).", "r²SCAN+rVV10 single point in our DFT code, with a search for lower electronic states, 22 runs (101 to 105 atoms): 40 to 235 s each on 16 vCPUs (AMD EPYC, Intel Xeon).", "r²SCAN+rVV10 relaxation of a molecule in our DFT code, with the learned potential PET-MAD choosing the steps, 2 runs (2 to 6 atoms): 14 to 123 s each on 8 vCPUs (AMD EPYC).", "r²SCAN+rVV10 single point of a molecule in our DFT code, with a search for lower electronic states, 2 runs (2 to 6 atoms): 13 to 49 s each on 8 vCPUs (AMD EPYC).", "search for the step's paths with the learned potential PET-MAD and D3(BJ) (103 atoms): 3,496 s on 16 vCPUs (AMD EPYC).", "searches for saddles and their ends with a learned potential, and not DFT, 3 runs (103 atoms): 6 to 62 s each on one shared H100.", "turning groups about their bonds, with no energies: 2 s on 4 vCPUs (AMD EPYC).", "r²SCAN+rVV10 search for saddles and their ends in our DFT code, with the learned potential PET-MAD choosing the steps (103 atoms): 4,467 s on 16 vCPUs (Intel Xeon).", "rev-vdW-DF2 single point in our DFT code, with a search for lower electronic states, 2 runs (101 to 103 atoms): 120 to 239 s each on 16 vCPUs (AMD EPYC 9755, Intel Xeon).", "RPBE single point in our DFT code, with a search for lower electronic states, 2 runs (101 to 103 atoms): 33 to 49 s each on 16 vCPUs (AMD EPYC).", "HSE06-D3(BJ) single point in our DFT code, with a search for lower electronic states, 2 runs (101 to 103 atoms): 279 to 322 s each on 16 vCPUs (AMD EPYC).", "rev-vdW-DF2 single point of a molecule in our DFT code, with a search for lower electronic states (2 atoms): 10 s on 8 vCPUs (AMD EPYC).", "RPBE single point of a molecule in our DFT code, with a search for lower electronic states (2 atoms): 6 s on 8 vCPUs (AMD EPYC).", "HSE06-D3(BJ) single point of a molecule in our DFT code, with a search for lower electronic states (2 atoms): 9 s on 8 vCPUs (AMD EPYC).", "rev-vdW-DF2 single points on 4 structures in our DFT code, with a search for lower electronic states (103 atoms): 746 s on 16 vCPUs (Intel Xeon).", "RPBE single points on 4 structures in our DFT code, with a search for lower electronic states (103 atoms): 113 s on 16 vCPUs (AMD EPYC).", "HSE06-D3(BJ) single points on 4 structures in our DFT code, with a search for lower electronic states (103 atoms): 1,080 s on 16 vCPUs (AMD EPYC).", "r²SCAN+rVV10 force constants by finite differences in our DFT code, 5 runs (101 to 103 atoms): 779 to 4,241 s each on 16 vCPUs (AMD EPYC, Intel Xeon).", "r²SCAN+rVV10 force constants by finite differences in our DFT code (2 atoms): 21 s on 8 vCPUs (AMD EPYC).", "single points of a molecule or a capped cluster in HSE06-D3(BJ), ωB97M-V, r²SCAN+rVV10, in a triple-zeta basis, in our DFT code, 6 runs (2 to 14 atoms): 6 to 180 s each on 8 vCPUs (AMD EPYC, Intel Xeon)."]}